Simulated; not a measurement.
{"formula": "KMn2O4", "space_group": "P-1", "property": "relaxed structure and formation energy", "method": {"name": "r²SCAN+U (U = 1.7 eV on Mn)", "program": "dft", "known_error": "On oxides and halides with a U in our tests, it missed measured formation enthalpies by 0.03 eV per atom and volumes by 1% on average. Its competing phases and elements may have used any of our builds. Put on one zero, their energies agreed within 0.13 meV per atom in nine of ten, but about one magnetic run in fifty ended in another state."}, "notes": ["A learned potential took the relaxation's first steps, and DFT finished it. No distortion of lower symmetry was looked for, except any that an order of spins or orbitals brings, so the crystal may be unstable against one.", "The hull is built from a list of measured and predicted phases of these elements, in the same method. Most of those were relaxed by a learned potential and then loosely by DFT, which in a few left the potential's cell as it was.", "The energies of the metals with a U, and of O₂, F₂ and Cl₂, each have a shift that is fitted to measured formation enthalpies.", "A label such as Mn1 counts that element's sites, in the structure's order.", "The formation energy is relative to bcc K, Mn's fitted energy and O₂'s fitted energy.", "The relaxed crystal is itself among the listed phases, one from the Materials Project.", "Its gap is called direct or indirect in the zone of the magnetic cell, which is twice as large as the crystal's primitive cell and folds its bands.", "In our tests on oxides, the gap in r²SCAN with a U missed measured ones by 0.5 eV on average, and was about as often too wide as too narrow.", "r²SCAN+U can choose the wrong magnetic order, or give one to a crystal that really has none."], "caution": "Some of these results are doubtful; see the notes after them.", "values": {"formation_energy_eV_per_atom": -1.974, "energy_above_hull_meV_per_atom": 33, "band_gap_eV": 0.86, "gap_is_direct": false, "least_direct_gap_eV": 0.98, "density_g_per_cm3": 3.74, "volume_Å3_per_atom": 13.51, "magnetic_order": "antiferromagnetic", "kind_of_order_is_decided_in_this_method": true, "net_moment_μB_per_formula_unit": 0.0, "dimensions_of_bonding": 3, "is_polar": false, "nearest_neighbours_Å": {"Mn–O": 1.89, "K–O": 2.67}, "neighbours": {"K": "6 O (2 at 2.67, 2 at 2.70 and 2 at 2.72 Å)", "Mn1": "6 O (2 at 1.89, 2 at 1.94 and 2 at 1.95 Å) [MnO₆ octahedron, angles 80 to 100°]", "Mn2": "6 O (2 at 1.90, 2 at 1.99 and 2 at 2.19 Å) [MnO₆ octahedron, uneven bonds, angles 78 to 102°]", "O1": "3 Mn (1 at 1.94, 1 at 1.95 and 1 at 1.99 Å) and 1 K at 2.72 Å", "O2": "3 Mn (1 at 1.89, 1 at 1.90 and 1 at 2.19 Å, the nearest two 98° apart) and 2 K at 2.67 and 2.70 Å"}, "shortest_distances_of_other_pairs_Å": {"Mn–Mn": 2.86, "K–K": 2.98, "K–Mn": 3.55}, "lowest_mixture_of_other_formulas": [{"formula": "KMn3O6", "space_group": "C2/c", "share_of_atoms": 0.571, "formation_energy_eV_per_atom": -1.97, "structure_is_by_analogy": true}, {"formula": "K3Mn4O8", "space_group": "P1", "share_of_atoms": 0.429, "formation_energy_eV_per_atom": -1.977, "structure_is_from": "the Materials Project"}], "energy_above_that_mixture_meV_per_atom": -1}, "structure": {"cell": {"a": 2.98, "b": 5.064, "c": 6.5, "alpha": 104.96, "beta": 91.25, "gamma": 93.48}, "sites": [["K", "1a", 0, 0, 0], ["Mn", "1f", 0.5, 0, 0.5], ["Mn", "1g", 0, 0.5, 0.5], ["O", "2i", 0.0251, 0.2081, 0.6545], ["O", "2i", 0.4653, 0.7408, 0.6638]], "relaxed_in": "r²SCAN+U (U = 1.7 eV on Mn)", "before_relaxation": {"source": "a calculated one from the Materials Project", "space_group": "P-1", "cell": {"a": 2.984, "b": 5.058, "c": 6.5, "alpha": 105, "beta": 91.18, "gamma": 93.57}, "sites": [["K", "1a", 0, 0, 0], ["Mn", "1f", 0.5, 0, 0.5], ["Mn", "1g", 0, 0.5, 0.5], ["O", "2i", 0.0255, 0.2098, 0.6536], ["O", "2i", 0.4631, 0.7418, 0.6646]]}}, "notes_on_the_results": {"notes": ["Through its 6 O, each Mn shares edges with 6 Mn. That count leaves out K.", "The crystal lies 33 meV per atom above another structure of this formula, one built by analogy with a form of NaFe₂O₄, in space group Pmmn. That structure has a formation energy of −2.007 eV per atom and 13.6 Å³ per atom, and is listed with 28 atoms in its primitive cell. On its own mesh of k-points, that structure's gap is 1.0 eV in r²SCAN+U (a full calculation may find another magnetic order, and a gap that differs by about 1 eV).", "Occupations of the d shells' natural orbitals, out of 1 for each spin, with U = 1.7 eV on Mn: Mn1, majority 0.99 × 3, 0.51, 0.49 and minority 0.34, 0.31, 0.14, 0.13, 0.09; Mn2, majority 1.00, 0.99 × 2, 0.98, 0.47 and minority 0.25, 0.16, 0.09, 0.08, 0.05.", "The electrons with a U may settle in several states, and this is the lowest that a search found in this cell."]}, "run_times": {"relaxation_and_ground_state": ["r²SCAN+U single point, 9 runs (spin-polarised): from 5 s (7 atoms, 96 k-points) to 14 s (14 atoms, 36 k-points, light settings) on 4 vCPUs (AMD EPYC), summing to 86 s.", "r²SCAN+U single point, 16 runs (spin-polarised): from 6 s (14 atoms, 100 k-points, light settings) to 19 s (14 atoms, 240 k-points) on 16 vCPUs, summing to 3.0 min.", "r²SCAN+U search for the lowest filling of the orbitals, 2 runs (spin-polarised, light settings): 7 s (7 atoms, 30 k-points) and 10 s (14 atoms, 18 k-points) on 4 vCPUs (AMD EPYC).", "r²SCAN+U relaxation, 2 runs (spin-polarised): 11 s (7 atoms, 192 k-points, 6 steps) and 23 s (14 atoms, 120 k-points, 7 steps) on 16 vCPUs (AMD EPYC).", "r²SCAN+U single point with band energies, 3 runs (14 atoms, 240 k-points, spin-polarised): from 16 s (bands at 45 k-points) to 33 s (bands at 366 k-points) on 16 vCPUs (AMD EPYC), summing to 69 s.", "Together these used 83 vCPU-minutes."]}}